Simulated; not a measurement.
{"formula": "Pd7GeAs2", "space_group": "I4/mmm", "property": "Bader charges", "method": {"name": "r²SCAN, with Bader's analysis of the density", "program": "our DFT code", "known_error": "In our tests on over 100 crystals, our DFT code's and VASP's mean charges of an element differed by 0.01 e in the median, and by about 0.3 e at most, in perchlorates, where our DFT code's match a calculation with all the electrons."}, "notes": ["Sites are numbered by element in the order of the structure's list, and are given only where an element's atoms differ by 0.05 e or more.", "A Bader charge is not an oxidation state: in a salt it's usually smaller, and in an alloy it also counts how the atoms share the space.", "Our own script averages the atoms' charges, and gives any maximum of the density on a bond between two like atoms of a non-metal or metalloid to those atoms.", "Electrons between the atoms, as in an electride, count as an atom's unless the density has a maximum there."], "values": {"mean_charges_e": {"Pd": -0.1, "Ge": 0.44, "As": 0.13}, "charges_of_unlike_sites_e": {"Pd1": -0.19, "Pd2": -0.03, "Pd3": -0.11}, "mean_basin_volumes_Å3": {"Pd": 16.5, "Ge": 14.1, "As": 15.1}}, "structure": {"cell": {"a": 3.949, "c": 20.459}, "sites": [["Pd", "2a", 0, 0, 0], ["Pd", "4d", 0, 0.5, 0.25], ["Pd", "8g", 0, 0.5, 0.0954], ["Ge", "2b", 0, 0, 0.5], ["As", "4e", 0, 0, 0.1704]], "relaxed_in": "r²SCAN", "starting_structure": "a calculated one from the Alexandria database"}, "ground_state": {"method": "r²SCAN", "program": "our DFT code", "energy_above_hull_meV_per_atom": 63, "magnetic_order": "none"}, "run_times": {"this_property": ["Our DFT code, r²SCAN single point with Bader charges (10 atoms, 675 k-points): 33 s on 4 vCPUs (Intel Xeon)."]}}